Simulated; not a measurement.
{"formula": "BaSr2CoO5", "space_group": "I4/mcm", "property": "magnetic ordering temperature, exchange couplings and magnons", "method": {"name": "r²SCAN+U (U = 2.3 eV on Co) fit to collinear orders' energies, with a classical Monte Carlo", "program": "The DFT code and UppASD 6.0.2", "known_error": "On oxides and fluorides with a U it was mostly too low, and came within a quarter of the measured ordering temperature for 7 of 9 in our first test but only 1 of 11 in a second, where it gave 0.1 to 2 times the measured one, and it was far too high for a ferromagnetic iodide."}, "notes": ["The couplings are from the energies of collinear orders, with the relaxed crystal held. 12 runs were made, in cells of up to 36 atoms. The k-meshes have 36 to 75 points.", "The magnons are from linear spin-wave theory without anisotropy.", "The Curie–Weiss temperature is much rougher than an ordering temperature, and can have the wrong sign where couplings compete.", "A coupling's neighbours are the number of such pairs that an atom of its first site has, on average.", "With the same couplings, quantum spins S would have mean-field and Curie–Weiss temperatures (S + 1)/S times as large as these classical ones.", "With a U the couplings and magnons may still be too strong. Classical spins order too low, which can hide that in the temperature.", "The remaining notes are on the crystal's structure and ground state.", "In our tests on oxides, the gap in r²SCAN with a U missed measured ones by 0.5 eV on average, and was about as often too wide as too narrow.", "r²SCAN+U can choose the wrong magnetic order, or give one to a crystal that really has none."], "values": {"neel_temperature_K": 27, "mean_field_temperature_K": 39, "curie_weiss_temperature_K": -6.0, "model_keeps_the_order": true, "magnon_bandwidth_meV": 5.7, "fastest_magnon_speed_km_per_s": 2.0, "slowest_magnon_speed_km_per_s": 1.1, "mean_spins_with_what_they_induce_μB": {"Co": 5.0}, "chief_couplings": [{"pair": "Co–Co", "distance_Å": 4.94, "neighbours": 4, "spins": "parallel", "J_meV": 1.07}, {"pair": "Co–Co", "distance_Å": 5.66, "neighbours": 2, "spins": "opposed", "J_meV": -2.78}, {"pair": "Co–Co", "distance_Å": 7.51, "neighbours": 8, "spins": "opposed", "J_meV": -0.02}, {"pair": "Co–Co", "distance_Å": 8.99, "neighbours": 8, "spins": "opposed", "J_meV": -0.01}]}, "structure": {"cell": {"a": 6.99, "c": 11.319}, "sites": [["Ba", "4a", 0, 0, 0.25], ["Sr", "8h", 0.1769, 0.6769, 0], ["Co", "4b", 0, 0.5, 0.25], ["O", "4c", 0, 0, 0], ["O", "16l", 0.1397, 0.6397, 0.3506]], "relaxed_in": "r²SCAN+U (U = 2.3 eV on Co)", "starting_structure": "a calculated one from the Alexandria database"}, "ground_state": {"method": "r²SCAN+U", "program": "dft", "energy_above_hull_meV_per_atom": 0, "magnetic_order": "antiferromagnetic"}, "notes_on_the_results": {"notes": ["They are fitted to E = −Σ J e·e over pairs of unit vectors, so a positive J favours parallel spins. There are 5 couplings, out to 9.0 Å, which take in those of longer bonds. Of the couplings, 1 is too small to tell from none, and taken as none. The fit misses the energies by 0.01 meV per spin, where those energies span 9.9 meV per spin.", "All of one atom's couplings add up to: Co +10.1 meV. In such a sum each counts as positive where it favours this order. In the model, parallel spins lie 5.8 meV per spin above this order, with the structure held.", "In the model this order is stable against every small turn, so no spiral, canting or other order lies lower."]}, "run_times": {"this_property": ["r²SCAN+U single point, 10 runs (36 atoms, spin-polarised): from 16 s to 40 s (both of those: 36 k-points) on 16 vCPUs (AMD EPYC), summing to 4.3 min.", "r²SCAN+U single point, 2 runs (18 atoms, 75 k-points, spin-polarised): 22 to 39 s each on 4 vCPUs (AMD EPYC).", "UppASD, classical Heisenberg Monte Carlo temperature scan with the model's ground state and spin waves (4 spins and 44 couplings per cell, supercells of some thousands of spins): 22 s on 16 vCPUs (AMD EPYC).", "Together these used 79 vCPU-minutes."]}}